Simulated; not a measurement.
{"formula": "CeZn3", "space_group": "Pnma", "property": "dilute substitutional solute", "of": {"solute": "Sr"}, "method": {"name": "r²SCAN supercell, relaxed in a fixed cell and corrected for its strain", "program": "dft", "known_error": "In pure non-magnetic metals, plain r²SCAN missed 22 measured heats of solution by 0.13 eV on average and up to 0.5, 32 changes of volume by 0.6 Å³ and up to 3.8, with transition metals' the worst, and 18 bindings with a vacancy by 0.07 eV and up to 0.2, and all three heats at saturation were 0.3 to 0.7 eV too high; no compound was checked; no magnet was checked in this functional."}, "notes": ["One atom of Sr took the place of one of Ce or Zn in an antiferromagnetic supercell of 64 atoms that repeats every 11.2 Å, and the atoms were relaxed in the fixed cell. Each of four unlike sites was calculated.", "An element's sites are numbered in the order in which the structure lists them.", "The remaining notes are on the crystal's structure and ground state.", "r²SCAN leaves the 4f electron of trivalent Ce at the Fermi level, which can make an insulator a metal. A partly filled 4f shell has several states in r²SCAN, and a calculation can end in one that is up to 0.1 eV per atom above the lowest.", "r²SCAN can give a metal moments that are too large, or that the real one lacks, and can choose the wrong order."], "values": {"replaces": "Ce", "heat_of_solution_from_its_element_eV": 0.16, "chemical_potential_of_the_replaced_atom_for_that_heat_from_its_element_eV": -0.45, "heat_of_solution_at_saturation_eV": 0.3, "change_of_volume_Å3_per_solute_atom": 6.1}, "structure": {"cell": {"a": 6.559, "b": 4.57, "c": 10.289}, "sites": [["Ce", "4c", 0.2417, 0.25, 0.1516], ["Zn", "4c", 0.0704, 0.25, 0.8627], ["Zn", "4c", 0.2592, 0.25, 0.4531], ["Zn", "4c", 0.4498, 0.25, 0.8773]], "relaxed_in": "r²SCAN", "starting_structure": "a calculated one from the Materials Project"}, "ground_state": {"method": "r²SCAN", "program": "dft", "energy_above_hull_meV_per_atom": 6, "magnetic_order": "antiferromagnetic"}, "notes_on_the_results": {"notes": ["Its heat of solution on Ce is 0.16 eV, counted from fcc Sr (space group Fm-3m, ferromagnetic in r²SCAN, unlike the real metal; the moments lower that metal by about 8 meV per Sr atom). That is for the growth of the host that favours the solute most, with a chemical potential, counted from the element at 0 K, of −0.45 eV for Ce, in equilibrium with solid CeZn₂ from the Materials Project and solid CeZn₄ (structure by analogy). The heat would be 1.38 eV on Zn3, 1.49 eV on Zn1 and 1.73 eV on Zn2, in the growth that favours each. At saturation the heat on Ce is 0.30 eV, with chemical potentials, counted from the elements at 0 K, of −0.13 eV for Sr and −0.45 eV for Ce, in equilibrium with solid CeZn₂ from the Materials Project and solid SrZn₂ from the Materials Project. The higher the heat at saturation, the less dissolves.", "With the Sr on Ce, relaxing moves the nearest atoms: 15 Zn by 0.03 Å outwards on average. The Sr ends 0.05 Å off the site, and as nearest neighbours has 15 Zn at 3.11 to 3.64 Å. By the cell's stress and the host's bulk modulus, each atom of Sr would swell the crystal by 6.1 Å³, or 32% of a mean atom's volume. The Sr itself has next to no moment. The cell has a net moment of 1.05 μB.", "On Zn3 the Sr would change the volume by +24.1 Å³, and has 5 Zn at 2.88 to 3.03 Å and 2 Ce at 3.17 Å. On Zn1 it would change the volume by +23.3 Å³, and has 5 Zn at 2.88 to 3.03 Å and 2 Ce at 3.15 Å. On Zn2 it would change the volume by +28.1 Å³, and has 6 Zn at 2.99 to 3.04 Å and 4 Ce at 3.06 to 3.57 Å.", "No site between the atoms was calculated. Each cell was relaxed again after the Sr had been pushed 0.3 Å off its place, so that no symmetry could hold it. That gained no more than 0.02 eV. A lower form may still have been missed. Zero-point motion and the entropy of vibrations are left out."]}, "run_times": {"this_property": ["Choice of a supercell: 3 s on 16 vCPUs (AMD EPYC).", "r²SCAN single point, 3 runs (32 atoms, 250 k-points, spin-polarised): 88 s to 2.4 min each on 16 vCPUs, summing to 5.4 min.", "r²SCAN single point, 7 runs (64 atoms, 5×5×5 k-mesh, spin-polarised): 12 to 62 min each on 32 vCPUs, summing to 4.4 h.", "r²SCAN relaxation in a fixed cell, 13 runs (64 atoms, 16 k-points, spin-polarised): from 3.1 min (4 steps) to 16 min (11 steps) on 16 vCPUs, summing to 2.0 h.", "Together these used 172 vCPU-hours.", "Its runs, timed or not, include those on the perfect crystal, but not any shared ones behind its elements' energies and its competing phases."]}}